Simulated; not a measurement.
{"formula": "Bi2NiOsO8", "space_group": "P-1", "property": "Bader charges", "method": {"name": "r²SCAN+U (U = 2.4 eV on Ni), with Bader's analysis of the density", "program": "our DFT code", "known_error": "In our tests on over 100 crystals, our DFT code's and VASP's mean charges of an element differed by 0.01 e in the median, and by about 0.3 e at most, in perchlorates, where our DFT code's match a calculation with all the electrons."}, "notes": ["Sites are numbered by element in the order of the structure's list, and are given only where an element's atoms differ by 0.05 e or more.", "A Bader charge is not an oxidation state: in a salt it's usually smaller, and in an alloy it also counts how the atoms share the space.", "Our own script averages the atoms' charges, and gives any maximum of the density on a bond between two like atoms of a non-metal or metalloid to those atoms.", "Electrons between the atoms, as in an electride, count as an atom's unless the density has a maximum there.", "The values leave out spin–orbit coupling.", "The remaining notes are on the crystal's structure and ground state.", "r²SCAN+U can choose the wrong magnetic order, or give one to a crystal that really has none."], "caution": "The crystal's structure or ground state is in some doubt; see the notes after the results.", "structure": {"cell": {"a": 5.57, "b": 5.747, "c": 6.019, "alpha": 75.52, "beta": 77.08, "gamma": 68.38}, "sites": [["Bi", "2i", 0.4219, 0.3508, 0.2797], ["Ni", "1a", 0, 0, 0], ["Os", "1b", 0, 0, 0.5], ["O", "2i", 0.1743, 0.1148, 0.2183], ["O", "2i", 0.1978, 0.0859, 0.6603], ["O", "2i", 0.2554, 0.6752, 0.5132], ["O", "2i", 0.2767, 0.6782, 0.0185]], "relaxed_in": "r²SCAN+U (U = 2.4 eV on Ni)", "starting_structure": "a calculated one from the Alexandria database"}, "values": {"mean_charges_e": {"Bi": 2.11, "Ni": 1.41, "Os": 2.8, "O": -1.05}, "charges_of_unlike_sites_e": {"O1": -0.98, "O2": -1.02, "O3": -1.04, "O4": -1.16}, "mean_basin_volumes_Å3": {"Bi": 18.0, "Ni": 9.2, "Os": 9.1, "O": 14.4}}, "ground_state": {"method": "r²SCAN+U", "program": "our DFT code", "energy_above_hull_meV_per_atom": 55, "magnetic_order": "antiferromagnetic"}, "notes_on_the_results": {"notes": ["The remaining notes are on the crystal's structure and ground state.", "The crystal comes out as a metal with its U, which suits insulators: a U favours moments, and an order of charges or orbitals that would open a gap can be missed."]}, "run_times": {"this_property": ["Our DFT code, r²SCAN+U single point with Bader charges (24 atoms, 280 k-points, spin-polarised): 2.7 min on 16 vCPUs (Intel Xeon)."]}}